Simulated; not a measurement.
{"title": "A matched pair for the selective deposition of Ru: RuCpEt(CO)₂, with no inhibitor, on TiN(100) and on Si₃N₄", "precursor": "RuCpEt(CO)₂ [dicarbonyl(cyclopentadienyl)(ethyl)ruthenium]", "co-reactant": "H₂ [hydrogen]", "series": ["Selective deposition: each precursor, with no inhibitor, on two surfaces. The first is bare TiN(100), and the second is amorphous Si₃N₄ with 4.3 NH₂ and 4.3 NH per nm²"], "method": "Plane-wave PAW DFT, on periodic slabs. Learned potentials quenched any glass and proposed the poses and paths, and r²SCAN+rVV10 refined the lowest, so it gives the structures, bond lengths and charges. The other functionals' energies are single points on those structures, with hybrids only where the slab has a gap. A lower pose or path may exist, and only a few sorts of first reaction were searched.", "known_errors": "Such calculations failed our test of whether they predict a measured selectivity. A kinetic rule, which we fixed beforehand, turned their energies into a call of growth on one surface, on the other, or with no selectivity. It was right for 22 of 50 published cases (44%), where always saying “no selectivity” is right for 25. Of the 25 selective cases it got 6 and had 3 backwards, and it called 9 of the other 25 selective. Where all the functionals agreed it was right for 19 of 38. On 24 further cases it got 11, as does that same guess. This tests the slabs, the energies and that rule together, and says nothing of any one energy's accuracy. The simpler comparisons of rates that are given here weren't tested themselves, and neither they nor the methods' agreement should be read as a forecast of whether or where a film grows. Each surface is one small, ideal patch, which is taken to stay as it is. A rate is that of the most reactive site that was found, however scarce, so a face with few such sites can seem as reactive as one with many. Steps, grain boundaries, dirt, later reactions, the precursor's decomposition in the gas and the growth of nuclei are left out, so a ratio of first steps' rates isn't a film's selectivity. This method's transition states missed our check against measurements: r²SCAN+rVV10 put 18 of 19, mostly of small molecules on silicon and metals, lower against the gas than experiments do, and was off by 0.38 eV on average (76% of their mean size, or 3.7 decades in a rate at 250 °C), and rev-vdW-DF2 by 0.30 eV (59%). A second check judged r²SCAN+rVV10's mean errors by pass marks that we fixed beforehand. Its measurements are mostly of small molecules, and its desorptions mostly of weakly bound ones, near 200 K. The 55 free-energy barriers to desorption from metals were 22% off, mostly too high, which passes, but is no better than guessing one value for all (rev-vdW-DF2 was 30% off, mostly too low, and misses). Without Au and Ag r²SCAN+rVV10's error is 32%, which would miss. The 31 on bare oxides and graphite were 18% off, which passes (rev-vdW-DF2 was 29% off, and misses). The 20 prefactors of desorption were 1.5 decades off, mostly too high, which only just passes, but is no better than guessing one value for all. The 16 free-energy barriers to a first reaction on metals were 26% off, mostly too low, which misses (rev-vdW-DF2 was 26% off, mostly too low, and misses). The 14 free-energy barriers to a layer's decomposition on metals were 51% off, mostly too high, which misses, and is no better than guessing one value for all (rev-vdW-DF2 was 50% off, and misses). The worst was four times too high, in a perfect layer that left its fragments no free site, and 3 more layers gave no value. The 10 chances that a precursor reacts at a collision were 4.2 decades off, too high in 8, which misses, and is no better than guessing one value for all (rev-vdW-DF2 was 4.0 decades off, too high in 8, and misses). About half of those references are our estimates from the dose that saturates a face, whereas the calculation is for its best site. The 12 chances that H₂ or CH₄ reacts at a collision with a metal were 1.6 decades off, too high in 12, which passes (rev-vdW-DF2 was 1.0 decades off, too high in 10, and passes). The 43 full layers' densities were 27% off, which misses. On metals the outcome was right for 42 of 43 molecules that react on heating, and 18 of 27 that leave whole, which misses. Another 5 of its slowest cases hadn't ended. No rate was checked for a precursor of Mo, Ru or Hf, on a native oxide, or for any precursor on a layer. The Si₃N₄ slab isn't in its lowest form. The values here count from the slab as it was prepared, unless they say otherwise.", "definitions": "Energies are electronic ones, in eV, with no zero-point term. A binding energy, a top and a reaction energy count from the surface and the molecule apart, and are negative where they lie lower. A reaction's top is its highest saddle, or what stands in for one, and its products may lie higher still. Its barrier is that top above the whole molecule's bound state, as it's given. No barrier was searched between that state and the gas or a path's start, so the desorption barrier is taken as the binding's size. A reaction's values are those of the site where its path was followed, and its product may lie lower at another. A table of the fastest reaction's rates takes each method's own fastest at each temperature. A star marks what is bound to the surface, and ·H a molecule or ligand that has taken up a hydrogen.", "rates": {"about": "Rates are by transition-state theory, from each named method's energies on r²SCAN+rVV10's structures, with a value for each temperature. The spread is the range of the methods' logarithms. rev-vdW-DF2 and optB88-vdW are close kin, so their agreement shows little. Gases are ideal, with their translation, rigid rotation, symmetry number and spin. Calculated vibrations are r²SCAN+rVV10's harmonic ones, of the whole molecule and of the surface's light atoms that it engages. A small imaginary one counts as real, and any under 50 cm⁻¹ is raised to that. Estimated vibrations come from a rule of ours, which turns a gas's rigid motions into soft vibrations and is fitted to calculated ones, so their prefactors are only typical ones. On 919 calculated states, most of them outside that fit, it misses the free energy's thermal part by 12% on average (about 13-fold in a rate at 280 °C), and by far more with bulky ligands, so it's shifted to match a like calculated state where there is one. Every site is taken to cover 0.2 nm², to match the calculated one, to ignore its neighbours and to trap each molecule that strikes it while it's empty. Desorption follows from that by detailed balance. “At once” marks a constant over kT/h, about 10¹³ s⁻¹, where this theory fails and no spread is given. A reaction's rate is how fast an unreacted site is converted for good, if that were its only reaction. A product can fall back until its by-product leaves, or until a further step uses it up, which is assumed to take a second. Only the time that a site spends unreacted is counted, so a rate can exceed that step's. An H atom that splits off an arriving molecule on a metal is assumed not to return. The rate includes the wait for a molecule, so it can't exceed the collisions, and methods that all reach that limit may still differ on the barrier. Tunnelling, other conformers and a weakly bound molecule's free gliding are left out, so the spread isn't the whole error. These are single steps on an ideal face, and not rates of growth.", "celsius": [150, 250, 350], "pressures_Pa": {"co-reactant": 100}}, "surfaces": {"TiN(100)": {"is": "bare TiN(100)", "work_function_eV": {"r²SCAN+rVV10": 2.79}}, "Si₃N₄": {"is": "amorphous Si₃N₄ with 4.3 NH₂ and 4.3 NH per nm²", "note": "This is one patch of 1.2 nm² of one glass, whose sites differ from each other and from other patches'. Its top has tetrahedra that share an edge, which may be unusually reactive.", "slab's_band_edges_from_the_vacuum_eV": {"r²SCAN+rVV10": {"highest_filled": -4.53, "lowest_empty": -0.76}, "HSE06-D3(BJ)": {"highest_filled": -5.15, "lowest_empty": -0.75}}}}, "precursor_on_the_clean_surfaces": {"TiN(100)": {"cell": "1.16 nm², 104 atoms before the gas, 3×3 k-points and 540 eV", "whole_molecule": {"held_by": "4 bonds between its C and the face's Ti and 2 bonds between its O and the face's Ti", "shortest_distances_Å": {"its C to the face's Ti": 2.24, "its O to the face's Ti": 2.13}, "its_most_stretched_bond": "C–O, by 7%", "bader_charge_of_the_bound_molecule_e": -1.21, "binding_energy_eV": {"r²SCAN+rVV10": -1.76, "rev-vdW-DF2": -1.28, "optB88-vdW": -1.52, "spread": "0.48 eV (27%)"}, "vibrations": "calculated", "desorption": {"log10_prefactor_per_second_at_250_C": 19.5, "log10_rate_constant_per_second": {"r²SCAN+rVV10": [-1.1, 2.9, 5.5], "rev-vdW-DF2": [4.6, 7.5, 9.4], "optB88-vdW": [5.1, 7.4]}}}, "fastest_reaction_by_r²SCAN+rVV10_at_250_C": {"equation": "RuCpEt(CO)₂ → Ru(C₅H₅)(CO)₂* + Et*", "doubts": ["Some of these results are doubtful; see the notes after them."], "sort": "scission of its Ru–Et bond", "lengths_at_its_top_Å": {"Ru–C, parting": 2.69}, "bader_charge_of_the_gas's_atoms_at_its_end_e": -1.23, "barrier_eV": {"r²SCAN+rVV10": 1.43, "rev-vdW-DF2": 1.22, "optB88-vdW": 1.23, "spread": "0.21 eV (15%)"}, "top_eV": {"r²SCAN+rVV10": -0.33, "rev-vdW-DF2": -0.06, "optB88-vdW": -0.29, "spread": "0.27 eV (82%)"}, "vibrations": "calculated", "log10_prefactor_per_second_at_250_C": 15.3, "notes_on_the_results": {"doubts": ["Its reaction energy is that of a lower form of the product, to which no way was calculated."]}}, "log10_rate_of_the_fastest_reaction_per_site_per_second": {"rev-vdW-DF2": [0.1, 0.1, -0.3], "optB88-vdW": [0.6, 2.4, 1.9]}, "other_reactions": [{"equation": "RuCpEt(CO)₂ → RuC₉H₁₀O₂*, with new covalent bonds", "doubts": ["Some of these results are doubtful; see the notes after them."], "r²SCAN+rVV10": {"top_eV": -0.88}, "notes_on_the_results": {"doubts": ["At 250 °C its product mostly falls back.", "Its saddle is very loose, or another motion's."]}}, {"equation": "RuCpEt(CO)₂ → Ru(C₅H₅)Et(CO)* + CO*", "doubts": ["Some of these results are doubtful; see the notes after them."], "notes_on_the_results": {"doubts": ["At 250 °C its product mostly falls back.", "Its reaction energy is that of a lower form of the product, to which no way was calculated."]}}, {"equation": "RuCpEt(CO)₂ → C₉H₉O₂Ru* + H*, by C–H scission, with the H going to the face's N", "r²SCAN+rVV10": {"top_eV": -0.11}, "notes_on_the_results": {"doubts": ["At 250 °C its product mostly falls back."]}}]}, "Si₃N₄": {"cell": "1.16 nm², 105 atoms before the gas, 1×1 k-points and 540 eV", "doubts": ["Some of these results are doubtful; see the notes after them."], "whole_molecule": {"held_by": "no bond or hydrogen bond, going by distances", "shortest_distances_Å": {"its C to the face's H": 2.48}, "bader_charge_of_the_bound_molecule_e": -0.03, "binding_energy_eV": {"r²SCAN+rVV10": -0.81, "rev-vdW-DF2": -0.7, "optB88-vdW": -0.93, "HSE06-D3(BJ)": -0.91, "ωB97M-V": -0.87, "spread": "0.23 eV (28%)"}, "vibrations": "calculated", "desorption": {"log10_prefactor_per_second_at_250_C": 17.7, "log10_rate_constant_per_second": {"r²SCAN+rVV10": [9.3, 10.9, 12.0], "rev-vdW-DF2": [10.6, 12.0, 12.9], "optB88-vdW": [7.9, 9.8, 11.0], "HSE06-D3(BJ)": [8.2, 11.2], "ωB97M-V": [8.6, 10.4, 11.5]}}}, "fastest_reaction_by_r²SCAN+rVV10_at_250_C": {"equation": "RuCpEt(CO)₂ → RuC₉H₁₀O₂*, with new covalent bonds", "doubts": ["Some of these results are doubtful; see the notes after them."], "sort": "a reaction in which the face's Si–N bond parts", "lengths_at_its_top_Å": {"Si–N, parting": 1.85, "O–Si, forming": 2.31, "C–N, forming": 1.51}, "bader_charge_of_the_gas's_atoms_at_its_end_e": -0.51, "barrier_eV": {"r²SCAN+rVV10": 1.17, "rev-vdW-DF2": 1.09, "optB88-vdW": 1.16, "HSE06-D3(BJ)": 1.18, "ωB97M-V": 1.31, "spread": "0.22 eV (19%)"}, "top_eV": {"r²SCAN+rVV10": 0.36, "rev-vdW-DF2": 0.39, "optB88-vdW": 0.23, "HSE06-D3(BJ)": 0.27, "ωB97M-V": 0.44, "spread": "0.21 eV (58%)"}, "vibrations": "calculated", "log10_prefactor_per_second_at_250_C": 11.1, "notes_on_the_results": {"doubts": ["By r²SCAN+rVV10 at 250 °C its product mostly falls back, so its rate rests on the assumed further step, and would be higher if that is quicker."]}}, "log10_rate_of_the_fastest_reaction_per_site_per_second": {"r²SCAN+rVV10": [-7.7, -7.7, -8.3], "rev-vdW-DF2": [-8.2, -9.3, -8.4], "optB88-vdW": [-6.3, -7.2, -6.3], "HSE06-D3(BJ)": [-6.7, -6.9, -7.8], "ωB97M-V": [-8.6, -8.3, -9.3], "spread": [2.4, 3.0]}, "other_reactions": [{"equation": "N–H* + RuCpEt(CO)₂ → N–RuEt(CO)₂* + CpH", "r²SCAN+rVV10": {"top_eV": 0.87, "reaction_energy_with_the_by_product_in_the_gas_eV": 1.13}}, {"equation": "N–H* + RuCpEt(CO)₂ → N–Ru(C₅H₅)(CO)₂* + C₂H₆", "r²SCAN+rVV10": {"top_eV": 1.43, "reaction_energy_with_the_by_product_in_the_gas_eV": 0.97, "the_same_with_the_product_settled_to_a_lower_form_which_the_rates_do_not_use_eV": 0.62}}, {"equation": "RuCpEt(CO)₂ → Ru(C₅H₅)Et(CO)* + CO", "doubts": ["Its top is the highest structure on the lowest way through all that DFT's search calculated, and may be no true saddle."], "r²SCAN+rVV10": {"top_eV": 1.41, "reaction_energy_with_the_by_product_in_the_gas_eV": 0.75}}], "notes_on_the_results": {"doubts": ["D3's coefficients for Ru switch near these structures, by a step of about 0.13 eV for each such atom, so HSE06-D3(BJ)'s values are less sure."]}}}, "co_reactant_on_the_clean_surface": {"TiN(100)": {"cell": "1.16 nm², 104 atoms before the gas, 3×3 k-points and 510 eV", "whole_molecule": {"held_by": "no bond or hydrogen bond, going by distances", "shortest_distances_Å": {"its H to the face's Ti": 2.24}, "bader_charge_of_the_bound_molecule_e": -0.02, "binding_energy_eV": {"r²SCAN+rVV10": -0.18, "rev-vdW-DF2": -0.12, "optB88-vdW": -0.13, "spread": "0.06 eV (33%)"}, "vibrations": "calculated", "desorption": {"log10_rate_constant_per_second": {"r²SCAN+rVV10": ["at once", "at once", "at once"], "rev-vdW-DF2": ["at once", "at once", "at once"], "optB88-vdW": ["at once", "at once", "at once"]}}}, "fastest_reaction_by_r²SCAN+rVV10_at_250_C": {"equation": "H₂ → H* + H*, on the face's metal atoms", "doubts": ["Some of these results are doubtful; see the notes after them."], "sort": "scission of its H–H bond on the face's metal atoms", "lengths_at_its_top_Å": {"H–H, parting": 1.4}, "bader_charge_of_the_gas's_atoms_at_its_end_e": -1.01, "barrier_eV": {"r²SCAN+rVV10": 1.18, "rev-vdW-DF2": 1.27, "optB88-vdW": 1.26, "spread": "0.09 eV (8%)"}, "top_eV": {"r²SCAN+rVV10": 1.01, "rev-vdW-DF2": 1.16, "optB88-vdW": 1.13, "spread": "0.15 eV (15%)"}, "reaction_energy_eV": {"r²SCAN+rVV10": 0.34, "rev-vdW-DF2": 0.64, "optB88-vdW": 0.52, "spread": "0.30 eV (88%)"}, "vibrations": "calculated", "log10_prefactor_per_second_at_250_C": 12.2, "notes_on_the_results": {"doubts": ["By r²SCAN+rVV10 at 250 °C its H could return within a second, so its rate holds only if that H is carried off."]}}, "log10_rate_of_the_fastest_reaction_per_site_per_second": {"r²SCAN+rVV10": [-7.3, -5.1, -3.6], "rev-vdW-DF2": [-9.1, -6.6, -4.8], "optB88-vdW": [-8.8, -6.3, -4.6], "spread": [1.8, 1.2]}, "other_reactions": [{"equation": "H₂ → H* + H*, with one H going to the face's N", "r²SCAN+rVV10": {"top_eV": 0.68, "reaction_energy_eV": 0.59}, "notes_on_the_results": {"doubts": ["At 250 °C its product mostly falls back."]}}]}}, "co_reactant_on_what_the_precursor_leaves_at_250_C": {"Si₃N₄": {"the_fragment": "It's the product of RuCpEt(CO)₂ → RuC₉H₁₀O₂*, with new covalent bonds. The fragment is taken as given. By r²SCAN+rVV10 at 250 °C and 10 Pa it forms at 10^-6.7 s⁻¹ for each site, and falls back at 10^0.9 s⁻¹. An atom that is called the face's may be the fragment's.", "cell": "1.16 nm², 127 atoms before the gas, 1×1 k-points and 540 eV", "doubts": ["Some of these results are doubtful; see the notes after them."], "whole_molecule": {"held_by": "no bond or hydrogen bond, going by distances", "shortest_distances_Å": {"its H to the face's H": 2.5}, "bader_charge_of_the_bound_molecule_e": -0.01, "binding_energy_eV": {"r²SCAN+rVV10": -0.08, "rev-vdW-DF2": -0.08, "optB88-vdW": -0.12, "HSE06-D3(BJ)": -0.11, "ωB97M-V": -0.12, "spread": "0.04 eV"}, "vibrations": "calculated", "desorption": {"log10_rate_constant_per_second": {"r²SCAN+rVV10": ["at once", "at once", 13.1], "rev-vdW-DF2": ["at once", "at once", 13.1], "optB88-vdW": [12.7, 12.7, 12.8], "HSE06-D3(BJ)": [12.8, 12.9, 12.9], "ωB97M-V": [12.7, 12.8, 12.8], "spread": [null, null, 0.3]}}}, "fastest_reaction_by_r²SCAN+rVV10_at_250_C": {"equation": "Ru(C₅H₅)Et(CO)₂* + H₂ → RuHEt(CO)₂* + CpH", "sort": "transfer of its hydrogen to the fragment's C₅H₅", "lengths_at_its_top_Å": {"H–H, parting": 1.16, "H–C, forming": 1.35, "Ru–H, forming": 1.74}, "barrier_eV": {"r²SCAN+rVV10": 1.74, "rev-vdW-DF2": 1.77, "optB88-vdW": 1.78, "HSE06-D3(BJ)": 1.82, "ωB97M-V": 2.2, "spread": "0.46 eV (26%)"}, "top_eV": {"r²SCAN+rVV10": 1.66, "rev-vdW-DF2": 1.69, "optB88-vdW": 1.66, "HSE06-D3(BJ)": 1.71, "ωB97M-V": 2.08, "spread": "0.42 eV (25%)"}, "reaction_energy_with_the_by_product_in_the_gas_eV": {"r²SCAN+rVV10": 1.92, "rev-vdW-DF2": 1.87, "optB88-vdW": 1.95, "HSE06-D3(BJ)": 1.9, "ωB97M-V": 2.05, "spread": "0.18 eV (9%)"}, "desorption_barrier_of_the_by_product_eV": {"r²SCAN+rVV10": 0.77, "rev-vdW-DF2": 0.73, "optB88-vdW": 0.84, "HSE06-D3(BJ)": 0.76, "ωB97M-V": 0.79, "spread": "0.11 eV (14%)"}, "vibrations": "calculated", "log10_prefactor_per_second_at_250_C": 11.2}, "log10_rate_of_the_fastest_reaction_per_site_per_second": {"r²SCAN+rVV10": [-15.6, -11.8, -9.2], "rev-vdW-DF2": [-15.8, -12.0, -9.4], "optB88-vdW": [-15.6, -11.8, -9.2], "HSE06-D3(BJ)": [-16.1, -12.2, -9.6], "ωB97M-V": [-20.2, -15.7, -12.6], "spread": [4.6, 3.9, 3.4]}, "other_reactions": [{"equation": "Ru(C₅H₅)Et(CO)₂* + H₂ → RuH(C₅H₅)(CO)₂* + C₂H₆", "doubts": ["Its top is the highest structure on the lowest way through all that DFT's search calculated, and may be no true saddle."], "r²SCAN+rVV10": {"top_eV": 1.79, "reaction_energy_with_the_by_product_in_the_gas_eV": 1.95, "the_same_with_the_product_settled_to_a_lower_form_which_the_rates_do_not_use_eV": -0.78}}], "notes_on_the_results": {"doubts": ["D3's coefficients for Ru switch near these structures, by a step of about 0.12 eV for each such atom, so HSE06-D3(BJ)'s values are less sure."]}}}, "comparison": {"about": "These are calculated steps on ideal slabs, and no forecast of whether or where a film grows, even where the methods agree. A rule that we built on such steps called 22 of 50 published cases of selective deposition rightly (44%), where always saying “no selectivity” gets 25. What follows comes from the same states as the rates above. The precursor's uptake is how often an empty site gains it for at least a second. Where the bound molecule stays that long, every collision is assumed to count, less any that a calculated saddle before that state turns back. Otherwise it's the collisions times the chance of its likeliest reaction that leaves its central atom there. It has a range where a product can fall back or carry that atom off, or where the whole molecule, if it ignored its neighbours, would fill most sites but leaves within a second, as the further step that uses that state up takes a second or no time. Where r²SCAN+rVV10 has a by-product leave within that second, its calculated exit is the further step, and gives no range.", "log10_of_the_precursor's_uptake_on_TiN(100)_over_that_on_Si₃N₄": {"r²SCAN+rVV10": [11.9, "10.4 to 11.8", "8.4 to 12.1"], "rev-vdW-DF2": ["8.5 to 10.5", "7.1 to 10.6", "6.0 to 8.1"], "optB88-vdW": ["9.4 to 10.5", "7.9 to 9.7", "6.9 to 8.2"], "spread": [3.4, 3.3, 4.0]}, "at_250_C": "By r²SCAN+rVV10, on TiN(100) the precursor is taken up by reacting (RuCpEt(CO)₂ → Ru(C₅H₅)(CO)₂* + Et*), at about 10^3 s⁻¹, or at about 10^4 s⁻¹ if the whole molecule, which fills most sites but leaves within a second, is used up at once. On TiN(100) that uptake is an empty site's, but most sites hold the whole molecule, and so react at about 10^1 s⁻¹. On Si₃N₄ the precursor is taken up by reacting (RuCpEt(CO)₂ → RuC₉H₁₀O₂*, with new covalent bonds), at about 10^-8 s⁻¹. Its calculated uptake is at least tenfold faster on TiN(100) by all 3 methods."}, "run_times": {"about": "Measured hours of all the calculations that this pair draws on, most of which other records share. A card is a GPU.", "programs": ["dft", "dft", "PET-MAD-S 1.6.0", "simple-dftd3 1.7"], "r²SCAN+rVV10": {"core_hours": 1759.59, "card_hours": 1.16}, "rev-vdW-DF2": {"core_hours": 134.35}, "optB88-vdW": {"core_hours": 99.84}, "HSE06-D3(BJ)": {"core_hours": 27.0, "card_hours": 0.07}, "ωB97M-V": {"core_hours": 141.7, "card_hours": 0.15}, "searches, and other runs": {"core_hours": 423.22, "card_hours": 0.24}}}